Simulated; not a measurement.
{"material": "amorphous SiO₂/largely crystalline HfO₂ with an oxide layer of 75% Ba and 25% Cs", "family": "dipole layers between amorphous silica and largely crystalline hafnia", "design": {"dopant": "Ba", "codopant": "Cs", "share": 25}, "added_cations_1e14_per_cm2": {"Ba": 5.44, "Cs": 1.81}, "method": "Learned potentials made this structure. NEP89 quenched the two films, and PET-MAD relaxed them, and then, with every mass set to 25 u, melted the middle of the stack at 5000 K, held it at 3200 K for 4.5 ps, cooled it to 1400 K in 9 ps and then to 100 K, and relaxed it. r²SCAN at 500 eV (PAW, Γ point, dipole correction) then relaxed it for up to 12 steps, towards 0.12 eV/Å. Atoms tagged 0 stayed where the potentials put them, and those tagged 2 moved as one body. The undoped stacks' and crystalline oxides' values were calculated beforehand in the DFT code, with the same PAW files. A threshold shift is the vacuum step of a blank, which is the same stack with a layer of HfO₂, less this stack's.", "check_against_measurements": "This method missed its check: for six elements, differences between mean shifts were 0.32 V off, where 0.25 was allowed and predicting no change gives 0.44. That supports a large change's direction, and not its size. The other quantities are unchecked. No measured shift was compared for Ba. No measured shift was compared for Cs.", "limits": "There is no silicon channel, gate metal or fixed charge, and the layer was put at the interface by hand. The potentials have no explicit long-range electrostatics. PET-MAD's energies favour large dipoles more than r²SCAN's do, so it probably exaggerates differences between layers. The slab's free faces can set its gap. The melt's height is fixed by an assumed volume for each oxide, which the added thickness mostly repeats.", "note": "This is one small glass. Its step scatters from glass to glass by 0.6 to 1.2 V, depending on the layer, so only the mean of many is a prediction. A state's shares are as the DFT code divides it among the atoms, and another division would give other shares.", "zero_of_the_shifts": "The blank only adds HfO₂ to HfO₂, which should shift nothing, yet its vacuum step lies 0.26 ± 0.05 V from that of the stack with no layer, for an unknown cause. So the zero of these shifts is unsure by about that much, and those from the blank were mostly more negative than the measured ones.", "threshold_shift_of_all_cells_V": {"mean": -1.542, "standard_error": 0.089, "cells": 127, "mean_from_the_stack_with_no_layer": -1.273}, "r2SCAN": {"vacuum_step_hafnia_less_silica_eV": 0.496, "slab_gap_eV": 3.348, "highest_filled_state_shares": {"Si": 0.0, "O": 0.93, "Hf": 0.04, "Ba": 0.02, "Cs": 0.0}, "lowest_empty_state_shares": {"Si": 0.25, "O": 0.63, "Hf": 0.0, "Ba": 0.12, "Cs": 0.0}, "threshold_shift_V": -2.362, "largest_force_left_eV_per_angstrom": 0.093, "dopants": {"Ba": {"effective_coordination_number": 5.82, "oxygen_bond_angstrom": 2.723, "share_of_its_oxygens_on_Si": 0.62, "share_of_its_oxygens_on_Hf": 0.46}, "Cs": {"effective_coordination_number": 5.23, "oxygen_bond_angstrom": 3.114, "share_of_its_oxygens_on_Si": 0.9, "share_of_its_oxygens_on_Hf": 0.2}}, "Si_O_Si_bridges": 42, "oxygens_on_one_Si": 12, "O_O_bonds": 0}, "structure_from_the_learned_potentials": {"cell_angstrom": [10.5, 10.5, 30.0], "elements": "Si O O O O Si O Si O O O O O O O O Si O O O O Si Si O Si Si Si Si O O O O O O O O O Si O O O Si Si O O O Si O Si Si Si Si O O Si O O O O O O O Si Si O O Si Si O Si O O O O O O O Hf O O O O O O Hf Hf Hf Hf Hf Hf Hf O O Hf Hf Hf Hf Hf Hf Hf Hf Hf Hf O O O O O Hf O O O Hf O O Hf O O O O O O O O O O O O O Hf O O Hf O O O O O Hf O O O O O Ba Ba Cs Cs O Ba O O O Ba O Ba O Ba O", "tags": "000001100110010111111111100010001000000110111110011101001001010011111110221112121112121112222121111112212212211121221112221222122211222211122112111111111111111", "positions_angstrom": [[9.438, 1.567, 7.409], [3.667, 6.087, 7.569], [10.252, 8.343, 5.789], [7.912, 2.169, 7.562], [0.241, 3.894, 8.69], [4.26, 7.438, 13.001], [6.825, 3.9, 18.874], [0.986, 3.529, 7.317], [6.335, 0.138, 7.324], [7.719, 5.237, 12.763], [8.003, 0.011, 10.505], [3.45, 8.221, 9.092], [4.907, 9.695, 5.432], [8.818, 9.545, 12.913], [9.073, 8.654, 8.288], [2.841, 7.208, 12.181], [1.431, 6.301, 12.155], [5.801, 9.244, 9.972], [1.798, 2.132, 10.622], [5.07, 0.879, 14.389], [4.357, 9.047, 13.417], [6.114, 7.741, 10.518], [9.232, 9.889, 11.429], [1.008, 5.849, 10.588], [10.315, 5.048, 9.809], [6.342, 1.71, 7.679], [2.511, 9.424, 8.502], [1.383, 8.343, 5.992], [4.519, 6.441, 14.205], [2.467, 2.821, 7.439], [5.47, 8.047, 7.372], [5.261, 2.635, 6.863], [7.704, 2.759, 12.366], [9.355, 0.16, 6.629], [1.267, 4.969, 6.643], [10.402, 2.577, 6.553], [9.43, 6.233, 9.029], [3.481, 10.419, 5.844], [10.253, 1.352, 8.803], [1.759, 10.279, 9.602], [5.428, 6.575, 9.545], [2.72, 5.62, 6.322], [7.095, 3.348, 17.321], [9.359, 4.266, 10.875], [3.218, 0.61, 12.358], [5.568, 7.358, 11.968], [2.731, 2.15, 12.0], [7.583, 8.795, 6.044], [6.082, 9.27, 6.508], [6.41, 0.209, 10.414], [4.635, 0.14, 13.041], [9.071, 7.713, 9.581], [2.229, 6.995, 5.558], [9.954, 3.84, 13.494], [9.071, 9.065, 6.7], [2.196, 9.582, 5.273], [0.264, 6.975, 12.994], [1.453, 8.596, 7.598], [3.56, 4.339, 5.656], [7.677, 7.474, 10.395], [3.37, 10.364, 7.484], [10.408, 0.523, 11.333], [4.518, 7.212, 8.381], [3.714, 2.834, 6.342], [5.754, 0.457, 11.863], [9.904, 8.585, 10.653], [1.1, 3.841, 13.786], [8.712, 4.018, 12.397], [1.713, 2.411, 13.271], [0.778, 0.998, 10.05], [6.062, 1.512, 9.356], [3.457, 1.497, 5.413], [0.268, 9.865, 22.7], [3.772, 2.091, 22.908], [8.624, 2.744, 17.43], [8.938, 8.75, 20.889], [5.485, 8.742, 21.113], [7.271, 0.619, 24.289], [5.505, 3.486, 21.053], [7.267, 9.865, 22.702], [4.021, 3.093, 11.888], [7.223, 6.489, 19.119], [0.204, 6.246, 18.92], [5.519, 7.026, 24.72], [7.28, 5.01, 20.597], [3.77, 0.618, 24.287], [9.198, 2.163, 19.371], [7.28, 10.19, 20.565], [2.011, 7.483, 19.034], [2.019, 8.456, 23.184], [9.02, 3.21, 23.204], [9.018, 4.584, 24.674], [2.021, 1.769, 24.724], [9.068, 7.536, 18.99], [5.52, 8.456, 23.184], [0.301, 10.05, 20.562], [2.037, 2.238, 19.51], [5.423, 2.259, 19.43], [5.534, 7.521, 19.534], [3.785, 4.933, 20.578], [3.725, 10.09, 20.582], [7.269, 5.876, 24.299], [3.769, 5.876, 24.298], [0.343, 8.779, 19.024], [9.019, 7.025, 24.72], [5.518, 9.83, 24.651], [6.867, 9.072, 18.908], [2.017, 4.584, 24.673], [5.52, 3.208, 23.205], [7.053, 4.377, 16.101], [0.378, 1.047, 19.015], [3.678, 3.552, 19.069], [0.269, 5.875, 24.297], [2.062, 8.735, 21.006], [3.767, 4.616, 22.719], [0.27, 0.619, 24.288], [9.039, 6.009, 20.745], [7.291, 1.318, 19.272], [0.389, 3.562, 19.063], [0.268, 4.617, 22.718], [5.519, 4.584, 24.673], [7.27, 4.618, 22.718], [5.432, 0.737, 20.811], [0.27, 2.094, 22.909], [9.022, 9.828, 24.652], [2.018, 7.025, 24.718], [5.854, 2.262, 17.227], [3.77, 7.339, 22.903], [0.268, 7.339, 22.901], [9.02, 8.455, 23.185], [8.97, 7.441, 17.04], [8.948, 3.48, 20.922], [2.021, 3.208, 23.204], [9.02, 1.768, 24.726], [7.269, 7.339, 22.902], [7.271, 2.094, 22.91], [3.722, 1.039, 18.918], [3.988, 6.271, 18.965], [0.27, 4.958, 20.564], [5.522, 1.768, 24.727], [2.021, 9.831, 24.653], [2.033, 3.484, 21.097], [5.526, 6.037, 20.981], [3.765, 9.864, 22.7], [8.412, 7.27, 14.013], [3.522, 5.423, 16.459], [1.334, 9.414, 14.121], [8.608, 1.17, 14.766], [2.048, 0.776, 20.889], [9.985, 5.062, 16.744], [1.394, 4.12, 15.322], [9.114, 0.719, 20.822], [3.862, 8.824, 18.976], [5.698, 3.575, 14.089], [2.136, 7.227, 17.124], [5.029, 10.293, 16.939], [2.042, 6.005, 20.612], [6.011, 3.954, 10.625], [1.868, 4.885, 12.82]]}, "structure_after_r2SCAN": {"cell_angstrom": [10.5, 10.5, 30.0], "elements": "Si O O O O Si O Si O O O O O O O O Si O O O O Si Si O Si Si Si Si O O O O O O O O O Si O O O Si Si O O O Si O Si Si Si Si O O Si O O O O O O O Si Si O O Si Si O Si O O O O O O O Hf O O O O O O Hf Hf Hf Hf Hf Hf Hf O O Hf Hf Hf Hf Hf Hf Hf Hf Hf Hf O O O O O Hf O O O Hf O O Hf O O O O O O O O O O O O O Hf O O Hf O O O O O Hf O O O O O Ba Ba Cs Cs O Ba O O O Ba O Ba O Ba O", "tags": "000001100110010111111111100010001000000110111110011101001001010011111110221112121112121112222121111112212212211121221112221222122211222211122112111111111111111", "positions_angstrom": [[9.438, 1.567, 7.409], [3.667, 6.087, 7.569], [10.252, 8.343, 5.789], [7.912, 2.169, 7.562], [0.241, 3.894, 8.69], [4.113, 7.708, 12.837], [6.476, 4.637, 18.266], [0.986, 3.529, 7.317], [6.335, 0.138, 7.324], [7.712, 5.365, 12.624], [8.056, 0.066, 10.388], [3.45, 8.221, 9.092], [4.907, 9.695, 5.432], [8.692, 9.637, 12.846], [9.073, 8.654, 8.288], [2.684, 7.394, 12.099], [1.336, 6.39, 12.234], [5.872, 9.308, 9.779], [1.705, 2.262, 10.472], [4.9, 1.238, 14.059], [4.213, 9.295, 13.289], [6.122, 7.839, 10.416], [9.219, 9.931, 11.402], [0.936, 5.792, 10.699], [10.291, 5.032, 9.819], [6.342, 1.71, 7.679], [2.511, 9.424, 8.502], [1.383, 8.343, 5.992], [4.508, 6.739, 14.015], [2.467, 2.821, 7.439], [5.47, 8.047, 7.372], [5.261, 2.635, 6.863], [7.662, 2.863, 12.36], [9.355, 0.16, 6.629], [1.267, 4.969, 6.643], [10.402, 2.577, 6.553], [9.43, 6.233, 9.029], [3.481, 10.419, 5.844], [10.253, 1.352, 8.803], [1.767, 10.305, 9.582], [5.464, 6.598, 9.513], [2.72, 5.62, 6.322], [6.707, 4.285, 16.666], [9.252, 4.238, 10.777], [3.223, 0.774, 11.975], [5.441, 7.634, 11.83], [2.745, 2.329, 11.753], [7.583, 8.795, 6.044], [6.082, 9.27, 6.508], [6.465, 0.24, 10.323], [4.546, 0.338, 12.802], [9.082, 7.72, 9.592], [2.229, 6.995, 5.558], [10.002, 3.926, 13.342], [9.071, 9.065, 6.7], [2.196, 9.582, 5.273], [0.155, 6.985, 13.093], [1.453, 8.596, 7.598], [3.56, 4.339, 5.656], [7.67, 7.5, 10.381], [3.37, 10.364, 7.484], [10.427, 0.537, 11.327], [4.518, 7.212, 8.381], [3.714, 2.834, 6.342], [5.799, 0.438, 11.755], [9.906, 8.607, 10.651], [1.118, 3.89, 13.747], [8.685, 4.11, 12.359], [1.819, 2.569, 13.096], [0.772, 1.016, 10.035], [6.066, 1.55, 9.321], [3.457, 1.497, 5.413], [-0.277, 10.702, 21.963], [3.227, 2.928, 22.171], [8.165, 3.548, 16.67], [8.431, 9.58, 20.146], [4.949, 9.58, 20.366], [6.726, 1.456, 23.552], [4.961, 4.31, 20.318], [6.722, 10.702, 21.965], [4.011, 3.288, 11.549], [6.658, 7.253, 18.386], [-0.376, 7.043, 18.243], [4.974, 7.862, 23.983], [6.763, 5.85, 19.918], [3.225, 1.454, 23.55], [8.642, 3.001, 18.646], [6.764, 10.996, 19.837], [1.455, 8.205, 18.298], [1.474, 9.293, 22.447], [8.474, 4.046, 22.467], [8.472, 5.42, 23.936], [1.475, 2.606, 23.987], [8.493, 8.316, 18.288], [4.974, 9.292, 22.447], [-0.244, 10.85, 19.791], [1.486, 3.046, 18.733], [4.912, 3.088, 18.721], [4.995, 8.302, 18.841], [3.239, 5.738, 19.884], [3.171, 10.904, 19.832], [6.723, 6.712, 23.562], [3.223, 6.713, 23.561], [-0.177, 9.578, 18.231], [8.473, 7.861, 23.982], [4.972, 10.667, 23.914], [6.438, 9.803, 18.205], [1.472, 5.42, 23.936], [4.975, 4.044, 22.468], [6.706, 5.434, 15.576], [-0.202, 1.855, 18.241], [3.172, 4.371, 18.352], [-0.276, 6.712, 23.56], [1.516, 9.56, 20.249], [3.222, 5.452, 21.982], [-0.275, 1.456, 23.55], [8.488, 6.858, 20.065], [6.737, 2.033, 18.422], [-0.164, 4.374, 18.348], [-0.277, 5.454, 21.981], [4.974, 5.421, 23.936], [6.724, 5.454, 21.981], [4.913, 1.556, 20.053], [-0.276, 2.931, 22.172], [8.477, 10.665, 23.915], [1.473, 7.862, 23.981], [5.366, 3.315, 16.466], [3.224, 8.176, 22.166], [-0.277, 8.175, 22.164], [8.474, 9.291, 22.448], [8.447, 8.189, 16.343], [8.433, 4.313, 20.222], [1.476, 4.045, 22.467], [8.475, 2.604, 23.989], [6.724, 8.175, 22.164], [6.726, 2.93, 22.173], [3.211, 1.871, 18.197], [3.457, 7.069, 18.289], [-0.292, 5.758, 19.857], [4.977, 2.605, 23.99], [1.475, 10.667, 23.916], [1.5, 4.293, 20.34], [4.985, 6.863, 20.291], [3.219, 10.701, 21.962], [7.508, 7.552, 13.988], [3.241, 5.796, 16.038], [1.074, 9.477, 14.203], [8.691, 1.29, 14.835], [1.488, 1.595, 20.103], [9.901, 5.861, 15.973], [1.281, 4.036, 15.319], [8.559, 1.557, 20.074], [3.338, 9.616, 18.221], [5.474, 3.894, 13.782], [1.536, 7.621, 16.444], [4.83, 11.094, 16.473], [1.491, 6.815, 19.887], [6.249, 4.028, 10.448], [1.957, 5.087, 13.014]]}, "run_times": ["melt and quench of 2 cells with the learned potential PET-MAD, 64 runs (159 atoms): 1,975 to 6,452 s each on 4 vCPUs (AMD EPYC, Intel Xeon).", "r²SCAN relaxation, 127 runs (159 atoms): 155 to 1,009 s each on 16 vCPUs (AMD EPYC, Intel Xeon).", "HSE06 single point, 4 runs (159 atoms): 439 to 896 s each on 16 vCPUs (AMD EPYC, Intel Xeon).", "r²SCAN relaxation (159 atoms): 468 s on 16 vCPUs (AMD EPYC)."]}